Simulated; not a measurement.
{"formula": "Sr7Sn(BO3)6", "space_group": "R-3", "property": "elastic stiffness", "method": {"name": "r²SCAN, from the stresses under strains of about 1% with the atoms relaxed, at 0 K", "program": "dft", "known_error": "In our tests of r²SCAN on semiconductors and insulators without moments, the bulk modulus was typically 6% from the measured one (167 crystals), and the shear modulus 4%, mostly too high (57)."}, "notes": ["The constants are the independent ones, in Voigt's notation, with x along a and y in the plane of a and b.", "The first three moduli are a polycrystal's, as Hill's means of Reuss's and Voigt's bounds, and they give the sound speeds and the Debye temperature. The hydrostatic bulk modulus is a single crystal's, in the limit of zero pressure. The minimum conductivity is Cahill's estimate of what vibrations alone would carry in the same solid fully disordered, at high temperature, and isn't the crystal's.", "An elastically stable crystal can still have unstable vibrations.", "The values leave out spin–orbit coupling.", "The remaining notes are on the crystal's structure and ground state.", "The gap in r²SCAN is typically 20 to 30% too narrow, by our tests."], "values": {"bulk_modulus_GPa": 68.7, "shear_modulus_GPa": 39.9, "young_modulus_GPa": 100, "poisson_ratio": 0.26, "elastically_stable": true, "elastic_constants_GPa": {"C11": 108, "C12": 31.3, "C13": 51.4, "C33": 154, "C44": 43.4, "C14": -2.6, "C15": 6.4}, "density_g_per_cm3": 4.34, "hydrostatic_bulk_modulus_GPa": 66.7, "bulk_modulus_bounds_GPa": [66.7, 70.8], "shear_modulus_bounds_GPa": [39.1, 40.6], "universal_anisotropy_index": 0.25, "bulk_over_shear_modulus": 1.72, "young_moduli_along_x_y_z_GPa": [86.7, 86.7, 116], "linear_compressibilities_along_x_y_z_per_TPa": [6.37, 6.37, 2.25], "longitudinal_sound_speed_km_per_s": 5.3, "transverse_sound_speed_km_per_s": 3.03, "mean_sound_speed_km_per_s": 3.37, "debye_temperature_K": 427, "minimum_lattice_thermal_conductivity_W_per_m_K": 1.1}, "structure": {"cell": {"a": 12.474, "c": 9.245}, "sites": [["Sr", "3a", 0, 0, 0], ["Sr", "18f", 0.0349, 0.4643, 0.3068], ["Sn", "3b", 0, 0, 0.5], ["B", "18f", 0.0561, 0.1953, 0.2453], ["O", "18f", 0.0047, 0.2609, 0.191], ["O", "18f", 0.0294, 0.1559, 0.3903], ["O", "18f", 0.0363, 0.8644, 0.1684]], "relaxed_in": "r²SCAN", "starting_structure": "a calculated one from the Materials Cloud three-dimensional crystals database, as copied in the data set Massive Atomic Diversity"}, "ground_state": {"method": "r²SCAN", "program": "dft", "energy_above_hull_meV_per_atom": 0, "magnetic_order": "none"}, "run_times": {"this_property": ["r²SCAN relaxation in a fixed cell for the elastic constants, 5 runs (32 atoms, 54 k-points): from 7 s (1 step) to 39 s (6 steps) on 16 vCPUs (AMD EPYC), summing to 2.3 min."]}}